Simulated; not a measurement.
{"formula": "CaNi2(PO4)2", "space_group": "C2/c", "property": "relaxed structure and formation energy", "method": {"name": "r²SCAN+U (U = 2.4 eV on Ni)", "program": "dft", "known_error": "On oxides and halides with a U in our tests, it missed measured formation enthalpies by 0.03 eV per atom and volumes by 1% on average. Its competing phases and elements may have used any of our builds. Put on one zero, their energies agreed within 0.13 meV per atom in nine of ten, but about one magnetic run in fifty ended in another state."}, "notes": ["The hull is built from a list of measured and predicted phases of these elements, in the same method. Most of those were relaxed by a learned potential and then loosely by DFT, which in a few left the potential's cell as it was.", "The energies of the metals with a U, and of O₂, F₂ and Cl₂, each have a shift that is fitted to measured formation enthalpies.", "A label such as Ni1 counts that element's sites, in the structure's order.", "The formation energy is relative to fcc Ca, Ni's fitted energy, black P (measured enthalpies usually start from red P or else from white P, which lies higher) and O₂'s fitted energy.", "Our list of phases has no other structure of this formula, so none was compared.", "The relaxed crystal is itself among the listed phases, one from the Materials Project.", "Its gap is called direct or indirect in the zone of the magnetic cell, which is twice as large as the crystal's primitive cell and folds its bands.", "In our tests on oxides of divalent Mn or Ni, the gap in r²SCAN with a U was mostly too narrow, by up to 1.8 eV.", "r²SCAN+U can choose the wrong magnetic order, or give one to a crystal that really has none."], "caution": "Some of these results are doubtful; see the notes after them.", "structure": {"cell": {"a": 16.704, "b": 4.939, "c": 16.78, "beta": 117.89}, "sites": [["Ca", "8f", 0.1561, 0.1635, 0.1439], ["Ni", "4c", 0.25, 0.25, 0], ["Ni", "4e", 0, 0.1386, 0.25], ["Ni", "8f", 0.0955, 0.205, 0.4603], ["P", "8f", 0.0144, 0.2927, 0.6117], ["P", "8f", 0.217, 0.223, 0.3688], ["O", "8f", 0.0219, 0.3975, 0.1293], ["O", "8f", 0.0537, 0.1248, 0.6982], ["O", "8f", 0.0861, 0.2177, 0.9515], ["O", "8f", 0.0726, 0.2212, 0.5654], ["O", "8f", 0.119, 0.2389, 0.3545], ["O", "8f", 0.2253, 0.3222, 0.2877], ["O", "8f", 0.2237, 0.0873, 0.5505], ["O", "8f", 0.2465, 0.4344, 0.1038]], "relaxed_in": "r²SCAN+U (U = 2.4 eV on Ni)", "before_relaxation": {"source": "a calculated one from the Materials Project", "space_group": "C2/c", "cell": {"a": 17.266, "b": 4.956, "c": 16.736, "beta": 118.46}, "sites": [["Ca", "8f", 0.1541, 0.1777, 0.14], ["Ni", "4c", 0.25, 0.25, 0], ["Ni", "4e", 0, 0.155, 0.25], ["Ni", "8f", 0.096, 0.2104, 0.4621], ["P", "8f", 0.0178, 0.2909, 0.6127], ["P", "8f", 0.2157, 0.2307, 0.3681], ["O", "8f", 0.0188, 0.3988, 0.1315], ["O", "8f", 0.0519, 0.1164, 0.6984], ["O", "8f", 0.0779, 0.2063, 0.9593], ["O", "8f", 0.083, 0.2464, 0.574], ["O", "8f", 0.1207, 0.2484, 0.3564], ["O", "8f", 0.2209, 0.3336, 0.2852], ["O", "8f", 0.2228, 0.082, 0.5497], ["O", "8f", 0.2487, 0.4392, 0.1048]]}}, "values": {"formation_energy_eV_per_atom": -2.395, "energy_above_hull_meV_per_atom": 12, "band_gap_eV": 3.28, "gap_is_direct": true, "least_direct_gap_eV": 3.28, "density_g_per_cm3": 3.77, "volume_Å3_per_atom": 11.77, "magnetic_order": "antiferromagnetic", "kind_of_order_is_decided_in_this_method": true, "net_moment_μB_per_formula_unit": 0.0, "dimensions_of_bonding": 3, "is_polar": false, "nearest_neighbours_Å": {"P–O": 1.51, "Ni–O": 1.97, "Ca–O": 2.27}, "neighbours": {"Ca": "8 O at 2.27 to 2.89 Å [1 more O at 3.35 Å]", "Ni1": "6 O (2 at 1.99, 2 at 2.01 and 2 at 2.47 Å)", "Ni2": "6 O (4 at 2.00 and 2 at 2.56 Å)", "Ni3": "5 O at 1.97 to 2.09 Å [distorted NiO₅ square pyramid]", "P1 and P2": "4 O at 1.51 to 1.56 Å", "O1": "1 P at 1.55 Å, 2 Ni at 2.06 and 2.56 Å and 1 Ca at 2.43 Å", "O2": "1 P at 1.53 Å, 1 Ni at 2.00 Å (P–O–Ni 133°) and 1 Ca at 2.69 Å", "O3": "1 P at 1.55 Å, 2 Ni at 2.09 and 2.47 Å and 1 Ca at 2.89 Å", "O4 and O8": "1 P at 1.53 to 1.54 Å, 1 Ni at 1.97 to 1.99 Å (P–O–Ni 121 to 153°) and 1 Ca at 2.34 to 2.36 Å", "O5": "1 P at 1.54 Å and 2 Ni at 2.00 Å", "O6": "1 P at 1.51 Å and 2 Ca at 2.27 and 2.44 Å", "O7": "1 P at 1.56 Å, 2 Ni at 2.01 and 2.05 Å and 1 Ca at 2.63 Å"}, "shortest_distances_of_other_pairs_Å": {"Ca–P": 3.11, "Ni–Ni": 3.14, "Ca–Ni": 3.3}, "lowest_mixture_of_other_formulas": [{"formula": "Ni3(PO4)2", "space_group": "P2_1/c", "share_of_atoms": 0.667, "formation_energy_eV_per_atom": -1.996, "structure_is_from": "the Materials Project"}, {"formula": "Ca3(PO4)2", "space_group": "R3", "share_of_atoms": 0.333, "formation_energy_eV_per_atom": -3.229, "structure_is_from": "the Materials Project"}], "energy_above_that_mixture_meV_per_atom": 12}, "notes_on_the_results": {"notes": ["DFT reaches this structure both by itself and after a learned potential has taken the relaxation's first steps. No distortion of lower symmetry was looked for, except any that an order of spins or orbitals brings, so the crystal may be unstable against one.", "Through its 8 O, Ca shares faces with 2 Ni, edges with 1 Ni and 2 P, and corners with 2 Ca, 1 Ni and 4 P. Through its 6 O, Ni1 shares faces with 2 Ca, edges with 2 Ni, and corners with 6 P. Through its 6 O, Ni2 shares edges with 2 Ca and 2 Ni, and corners with 6 P. Through its 5 O, Ni3 shares a face with 1 Ca, edges with 2 Ni, and corners with 1 Ca and 5 P. Through its 4 O, P1 shares an edge with 1 Ca, and corners with 2 Ca and 6 Ni. Through its 4 O, P2 shares an edge with 1 Ca, and corners with 2 Ca and 5 Ni.", "Occupations of the d shells' natural orbitals, out of 1 for each spin, with U = 2.4 eV on Ni: Ni1, majority 1.00 × 3, 0.99 × 2 and minority 1.00 × 3, 0.16, 0.07; Ni2, majority 1.00 × 4, 0.99 and minority 1.00 × 3, 0.12, 0.10; Ni3, majority 1.00 × 4, 0.99 and minority 1.00 × 2, 0.99, 0.15, 0.10.", "The electrons with a U may settle in several states, and this is the lowest that a search found in this cell."]}, "run_times": {"relaxation_and_ground_state": ["The learned potential PET-OMat, first guess at the structure, which DFT may not use (52 atoms): 14 s on 4 vCPUs (AMD EPYC).", "r²SCAN+U single point, 56 runs: from 12 s (52 atoms, 25 k-points, light settings) to 4.6 min (104 atoms, 60 k-points, spin-polarised) on 16 vCPUs (AMD EPYC), summing to 37 min.", "r²SCAN+U search for the lowest filling of the orbitals, 2 runs (52 atoms, 5 k-points, spin-polarised, light settings): 4.4 to 18 min each on 4 vCPUs (AMD EPYC).", "r²SCAN+U search for the lowest filling of the orbitals (104 atoms, 4 k-points, spin-polarised, light settings): 70 s on 16 vCPUs (AMD EPYC).", "r²SCAN+U relaxation, 2 runs (52 atoms, spin-polarised, 7 steps): 50 s (15 k-points) and 62 s (25 k-points) on 16 vCPUs.", "r²SCAN+U single point with band energies, 2 runs (104 atoms, 60 k-points, spin-polarised): 4.9 min (bands at 36 k-points) and 6.3 min (bands at 76 k-points) on 16 vCPUs (AMD EPYC).", "Together these used 15 vCPU-hours."]}}